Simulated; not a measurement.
{"formula": "In2Ti2O7", "space_group": "C2/m", "property": "point defect", "of": {"defect": "Sn on In's site"}, "method": {"name": "HSE06 supercell at one k-point, with the atoms held where r²SCAN left them after a search in PBEsol, and corrected for its size", "program": "VASP 6.6.1, with our DFT code for the band gap and the permittivities, and pydefect 0.10.1 for the correction"}, "notes": ["Charges from +1 to −1 were calculated, in a supercell of 66 atoms whose images lie 10.4 Å apart. There, at one mean-value k-point, away from Γ, VASP relaxed eleven defect structures with PBEsol, and then, with r²SCAN, the best at each charge that the defect held. A relaxation stops, often at its first step in the second functional, once it is predicted to gain under 4 meV more in the first or 8 meV in the second, and that gain is counted. One that runs out of steps may have up to 50 meV left. The size correction (after Kumagai and Oba) uses a static permittivity of 10.6 to 18.1 by axis.", "Only the nearest neighbours are listed, so longer bonds may be left out.", "In such a compound of Ti, HSE06's gap may be too wide as well as too narrow, and the levels' depths err with it.", "The remaining notes are on the crystal's structure and ground state.", "In a wide-gap oxide of Ti, V, Nb, Ta, Mo or W, the gap in r²SCAN is typically 0 to 15% below the measured edge of absorption, by our tests."], "values": {"host_band_gap_eV": 4.86, "stable_charges": [1, -1], "transition_levels": [{"charges": "+1/-1", "above_valence_band_eV": 4.06, "below_conduction_band_eV": 0.8}]}, "structure": {"cell": {"a": 6.493, "b": 9.064, "c": 5.208, "beta": 100.72}, "sites": [["In", "4g", 0, 0.3117, 0], ["Ti", "4i", 0.2501, 0, 0.3994], ["O", "2c", 0, 0, 0.5], ["O", "4i", 0.429, 0, 0.7271], ["O", "8j", 0.2322, 0.1699, 0.2062]], "relaxed_in": "r²SCAN", "starting_structure": "a calculated one, made by putting other elements into a structure from the Materials Project or the Crystallography Open Database and relaxing it with the learned potential PET-OMat"}, "ground_state": {"method": "r²SCAN", "program": "our DFT code", "energy_above_hull_meV_per_atom": 33, "magnetic_order": "none"}, "notes_on_the_results": {"notes": ["VASP then ran HSE06 on four of the defect's structures and on the perfect cell, with the atoms held. Those are the states that were stable in r²SCAN or might become so, and the hybrid hasn't tested any other charge. The valence-band top is the perfect cell's highest level, moved by r²SCAN's step from its k-point to the true top, and the gap of 4.9 eV is HSE06's by our DFT code.", "As the Fermi level rises through the gap, the defect's charge goes from +1 to −1. (+1/−1) lies 4.06 eV above the valence-band top and 0.80 eV below the conduction-band bottom. It takes more than one electron at once (negative U), and there the charge 0 lies 0.31 eV higher.", "Counting from the valence-band top, the study from r²SCAN's energies, in the same gap, has (+1/−1) at 4.03 eV.", "At a charge of +1, it has 6 O at 2.04 to 2.12 Å, where In had 6 O at 2.12 to 2.21 Å. At a charge of −1, it has 6 O at 2.30 to 2.43 Å, where In had 6 O at 2.12 to 2.21 Å."], "on_the_method": {"known_error": "Twenty donors' levels were 0.13 eV from measured ones on average, but the eight deeper than 0.1 eV were 0.3 off and the worst 1.2."}}, "run_times": {"this_property": ["Our DFT code, r²SCAN single point (11 atoms, 64 k-points): 7 s on 4 vCPUs (AMD EPYC).", "Our DFT code, HSE06 single point with band energies (11 atoms, 36 k-points, bands at 5 k-points): 35 s on 16 vCPUs (AMD EPYC).", "Our DFT code, r²SCAN single point with band energies (11 atoms, 144 k-points, bands at 4 k-points): 9 s on 4 vCPUs (AMD EPYC).", "Our DFT code, r²SCAN DFPT Γ-point phonons, permittivity and Born charges with their ground state (11 atoms, 64 k-points, further k-points of its own for the field's response): 20 s on 16 vCPUs (AMD EPYC).", "pydefect, finite-size charge corrections, 18 runs: 2 to 4 s each on 4 vCPUs, summing to 43 s.", "Its runs, timed or not, include those on the perfect crystal, and the semilocal search for the defect's structures."]}}